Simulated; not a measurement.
{"formula": "SmPO4", "space_group": "P2_1/c", "property": "the electronic and static permittivities, Born charges and optical vibrations at Γ", "method": {"name": "the dielectric response, starting from the crystal as relaxed in PBE0", "program": "our DFT code", "run_in": "PBE0", "as_run": ["Our DFT code calculated the response to a field and the vibrations at Γ by perturbation theory in PBE0, for the relaxed crystal. The force constants come from a coarser k-mesh than usual, and are corrected by the change that r²SCAN shows between the two."], "by_quantity": ["birefringence: PBE0, of the electrons alone, at long wavelengths; in size", "refractive index: PBE0, of the electrons alone, at long wavelengths"], "in_general": "Perturbation theory gives the electronic permittivity and, except in most magnets, the Born charges. Where it can't take the ground state's functional, another stands in. Harmonic vibrations give the ions' part. Against measurements, r²SCAN's electronic permittivity was typically 5% off (HSE06's 2%), at worst 31% high or 66% low, and the top frequency 3%. Across 120 crystals, r²SCAN's static permittivity was typically 4% off below 20, and 21% above. Our DFT code gives the electrons' response and force constants. A repeat uses VASP. Our own scripts take slopes where runs give only forces or Berry phases, impose symmetry and sum rules, find the modes, and apply Gonze and Lee's formulas.", "caveats": ["Our PAW files hold the 4f electrons of Sm in the core, as those of a trivalent ion, so its 4f moments and levels are left out unless a method treats that shell by name."]}, "notes": ["Our DFT code calculated the response to a field and the vibrations at Γ by perturbation theory in PBE0, for the relaxed crystal. The force constants come from a coarser k-mesh than usual, and are corrected by the change that r²SCAN shows between the two."], "structure": {"cell": {"a": 6.352, "b": 6.905, "c": 8.044, "beta": 125.88}, "sites": [["Sm", "4e", 0.1878, 0.1551, 0.2837], ["P", "4e", 0.3089, 0.6606, 0.1974], ["O", "4e", 0.1182, 0.6668, 0.6172], ["O", "4e", 0.1854, 0.5032, 0.2492], ["O", "4e", 0.3406, 0.6006, 0.0293], ["O", "4e", 0.4128, 0.2099, 0.123]], "relaxed_in": "PBE0", "starting_structure": "a measured one from the Crystallography Open Database"}, "values": {"electronic_permittivity": 3.16, "static_permittivity": 11.1, "refractive_index": 1.778, "birefringence": 0.064, "lowest_optical_vibration_at_Γ_in_cm⁻¹": 87, "highest_vibration_at_Γ_without_the_longitudinal_shift_in_cm⁻¹": 1121, "highest_vibration_at_Γ_with_the_longitudinal_shift_in_cm⁻¹": 1200}, "notes_on_the_results": {"notes": ["Electronic permittivity ε∞, with the ions held: 3.09 along b, and from 3.08 to 3.31 in the plane of a and c, with a mean of 3.16. Well below the gap and above the vibrations, the mean gives a refractive index of 1.778, and the birefringence is 0.064.", "Born charges in e, as means over directions: Sm +4.04, P +3.59 (principal values +3.26, +3.41 and +4.09), O1 −1.92 (principal values −2.54, −1.74 and −1.49), O2 −1.91 (principal values −2.77, −1.88 and −1.08), O3 −1.92 (principal values −2.69, −1.83 and −1.23), O4 −1.87 (principal values −2.63, −1.92 and −1.06).", "Static permittivity, with the ions free and the cell held: 9.94 along b, and from 10.4 to 13.1 in the plane of a and c, with a mean of 11.1. Of the 7.97 that the ions add to the mean, 1.27 comes from the vibration at 204 cm⁻¹ (kinetic energy 61% O and 32% Sm), 1.23 from that at 182 cm⁻¹ (63% O, 27% Sm and 10% P) and 1.18 from that at 165 cm⁻¹ (60% O, 29% Sm and 10% P). The lowest vibration that adds 0.1 or more is at 93 cm⁻¹ (86% Sm and 11% O), and adds 0.14. The polar vibrations' mean frequency, weighted by what each adds and taken over inverse squares, is 175 cm⁻¹.", "Optical vibrations at Γ, without the longitudinal shift, run from 87 to 1121 cm⁻¹, and number 69. The lowest one's kinetic energy is 87% Sm, and the highest one's 58% O and 42% P. With the field that a long polar wave brings, the highest frequency in any direction is 1200 cm⁻¹."]}, "run_times": {"this_calculation": ["Our DFT code, PBE0 DFPT Γ-point phonons with their ground state (24 atoms, 18 k-points): 28 min on 16 vCPUs (AMD EPYC).", "Our DFT code, r²SCAN DFPT Γ-point phonons with their ground state, 2 runs (24 atoms): 5.1 min (36 k-points) and 5.9 min (18 k-points) on 16 vCPUs.", "Our DFT code, PBE0 single point (24 atoms, 12 k-points): 80 s on 16 vCPUs (Intel Xeon).", "Our DFT code, PBE0 DFPT permittivity and Born charges with their ground state (24 atoms, 12 k-points): 5.3 min on 16 vCPUs (AMD EPYC).", "Together these used 12 vCPU-hours."]}}